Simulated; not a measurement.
{"formula": "Fe2NiPd6", "space_group": "Fmmm", "property": "orbital make-up of the electronic states", "method": {"name": "r²SCAN, with Löwdin's projections of the states", "program": "our DFT code", "known_error": "In our tests on 61 crystals, our DFT code and VASP agreed within 0.05 eV on a centre and 1 point on a share nine times in ten, but another choice of orbitals often changes a share by 10 to 60% of itself, and typically moves a centre by 0.1 eV, or by 0.3 for an early metal's d and 0.7 for a metal's p."}, "notes": ["Our DFT code projects the states on free atoms' orbitals, made orthogonal by Löwdin's method, and our own script averages over energy, so counts and shares are approximate.", "A shell's centre is the mean energy of the middle 80% of its filled states, over all its element's atoms, and its marks are the means around their 10% and 90% points. Its count includes its share of the bonds, so a formally empty shell has one too.", "Energies are from the Fermi level, and states are counted down to −12 eV. A shell may have gaps between its marks, so its centre is a mean and needn't be a level. Weight in a distant band can pull a mark far out, and the centre too.", "Densities of states are of both spins, and are converged to about 5%, except beside narrow peaks and in dips. Those at the Fermi level are averaged over about 0.1 eV, so beside a steep edge they take in its tail.", "The rest of the states lies in shells that aren't named, such as most elements' outer s, or in no orbital, as between the atoms. Most metals' empty p shells aren't projected on, so their neighbours' counts and shares take in part of that weight.", "The remaining notes are on the crystal's structure and ground state.", "r²SCAN can give a metal moments that are too large, or that the real one lacks, and can choose the wrong order."], "structure": {"cell": {"a": 3.915, "b": 10.901, "c": 11.785}, "sites": [["Fe", "8i", 0, 0, 0.3429], ["Ni", "4a", 0, 0, 0], ["Pd", "8h", 0, 0.3398, 0], ["Pd", "16m", 0, 0.1543, 0.1684]], "relaxed_in": "r²SCAN", "starting_structure": "a calculated one from the Alexandria database"}, "values": {"filled_shells": {"Fe 3d": {"electrons_per_atom": 6.4, "centre_eV": -4.04, "lower_mark_eV": -5.6, "upper_mark_eV": -1.3}, "Ni 3d": {"electrons_per_atom": 8.8, "centre_eV": -1.92, "lower_mark_eV": -4.0, "upper_mark_eV": -0.6}, "Pd 4d": {"electrons_per_atom": 9.3, "centre_eV": -3.06, "lower_mark_eV": -5.1, "upper_mark_eV": -1.1}}, "states_at_the_fermi_level_per_eV_per_atom": 0.51, "mean_states_per_eV_per_atom_in_ranges_from_the_fermi_level": {"−1.5 to 0 eV": 1.24, "−0.3 to 0 eV": 0.53, "0 to 0.3 eV": 0.61, "0 to 1.5 eV": 0.83}, "shares_at_the_fermi_level_percent": {"Pd 4d": 43, "Ni 3d": 19, "Fe 3d": 17, "the rest": 22}, "states_at_the_fermi_level_per_eV_per_atom_of_its_element": {"Fe 3d": 0.38, "Ni 3d": 0.85, "Pd 4d": 0.32}}, "ground_state": {"method": "r²SCAN", "program": "our DFT code", "energy_above_hull_meV_per_atom": 0, "magnetic_order": "ferromagnetic"}, "notes_on_the_results": {"notes": ["Within 1.5 eV of the Fermi level the density of states, per eV and atom and averaged over about 0.1 eV, is highest (2.17) at −1.15 eV. Within 1.5 eV of the Fermi level it is lowest (0.47) at the upper end of that range."]}, "run_times": {"this_property": ["Our DFT code, r²SCAN single point with density of states (9 atoms, 10×10×10 k-mesh, 19×19×19 k-mesh for the density of states, spin-polarised): 2.3 min on 16 vCPUs (AMD EPYC)."]}}